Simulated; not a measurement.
{"formula": "Ag7SiF12", "space_group": "R-3", "property": "orbital make-up of the electronic states", "method": {"name": "r²SCAN, with Löwdin's projections of the states", "program": "our DFT code", "known_error": "In our tests on 61 crystals, our DFT code and VASP agreed within 0.05 eV on a centre and 1 point on a share nine times in ten, but another choice of orbitals often changes a share by 10 to 60% of itself, and typically moves a centre by 0.1 eV, or by 0.3 for an early metal's d and 0.7 for a metal's p."}, "notes": ["Our DFT code projects the states on free atoms' orbitals, made orthogonal by Löwdin's method, and our own script averages over energy, so counts and shares are approximate.", "A shell's centre is the mean energy of the middle 80% of its filled states, over all its element's atoms, and its marks are the means around their 10% and 90% points. Its count includes its share of the bonds, so a formally empty shell has one too.", "What a shell has below the lowest energy that is counted, as in the 2s bands of N, O and F, is left out, so its count can be short.", "Energies are from the Fermi level, and states are counted down to −12 eV. A shell may have gaps between its marks, so its centre is a mean and needn't be a level. Weight in a distant band can pull a mark far out, and the centre too.", "Densities of states are of both spins, and are converged to about 5%, except beside narrow peaks and in dips. Those at the Fermi level are averaged over about 0.1 eV, so beside a steep edge they take in its tail.", "The rest of the states lies in shells that aren't named, such as most elements' outer s, or in no orbital, as between the atoms. Most metals' empty p shells aren't projected on, so their neighbours' counts and shares take in part of that weight.", "The remaining notes are on the crystal's structure and ground state.", "Without a U, r²SCAN can turn an insulating oxide or halide with moments into a metal.", "r²SCAN can give a metal moments that are too large, or that the real one lacks, and can choose the wrong order."], "caution": "The crystal's structure or ground state is in some doubt; see the notes after the results.", "structure": {"cell": {"a": 12.475, "c": 6.453}, "sites": [["Ag", "3a", 0, 0, 0], ["Ag", "18f", -0.0059, 0.4235, 0.1749], ["Si", "3b", 0, 0, 0.5], ["F", "18f", 0.0149, 0.1169, 0.6545], ["F", "18f", 0.0611, 0.4373, 0.7884]], "relaxed_in": "r²SCAN", "starting_structure": "a calculated one from the Alexandria database"}, "values": {"filled_shells": {"Ag 4d": {"electrons_per_atom": 9.8, "centre_eV": -1.83, "lower_mark_eV": -3.9, "upper_mark_eV": -0.8}, "Si 3p": {"electrons_per_atom": 0.6, "centre_eV": -6.92, "lower_mark_eV": -7.2, "upper_mark_eV": -5.1}, "F 2p": {"electrons_per_atom": 5.7, "centre_eV": -4.33, "lower_mark_eV": -6.4, "upper_mark_eV": -1.9}}, "states_at_the_fermi_level_per_eV_per_atom": 0.23, "mean_states_per_eV_per_atom_in_ranges_from_the_fermi_level": {"−1.5 to 0 eV": 0.92, "−0.3 to 0 eV": 0.4, "0 to 0.3 eV": 0.17, "0 to 1.5 eV": 0.035}, "shares_at_the_fermi_level_percent": {"Ag 4d": 64, "F 2p": 33, "the rest": 3}, "states_at_the_fermi_level_per_eV_per_atom_of_its_element": {"Ag 4d": 0.43, "Si 3p": 0.001, "F 2p": 0.13}}, "ground_state": {"method": "r²SCAN", "program": "our DFT code", "energy_above_hull_meV_per_atom": 69, "magnetic_order": "ferromagnetic", "kind_of_order_is_decided_in_this_method": false}, "notes_on_the_results": {"notes": ["Within 1.5 eV of the Fermi level the density of states, per eV and atom and averaged over about 0.1 eV, is highest (2.35) at the lower end of that range. Unaveraged, it is under 0.002, as in a gap or a very light band, from about +0.33 to +1.33 eV.", "The remaining notes are on the crystal's structure and ground state.", "The magnetic order is undecided, since the lowest states are too close to rank with confidence.", "The ground state's Fermi level lies about 0.3 eV below a gap of about 1.0 eV, with 1 hole between them for every 20 atoms."]}, "run_times": {"this_property": ["Our DFT code, r²SCAN single point with density of states (20 atoms, 7×7×7 k-mesh, 12×12×12 k-mesh for the density of states, spin-polarised): 2.4 min on 16 vCPUs (AMD EPYC)."]}}